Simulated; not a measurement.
{"formula": "CaCoO3", "space_group": "C2/c", "property": "relaxed structure and formation energy", "method": {"name": "r²SCAN+U (U = 2.3 eV on Co)", "program": "dft", "known_error": "On oxides and halides with a U in our tests, it missed measured formation enthalpies by 0.03 eV per atom and volumes by 1% on average. Its competing phases and elements may have used any of our builds. Put on one zero, their energies agreed within 0.13 meV per atom in nine of ten, but about one magnetic run in fifty ended in another state."}, "notes": ["The hull is built from a list of measured and predicted phases of these elements, in the same method. Most of those were relaxed by a learned potential and then loosely by DFT, which in a few left the potential's cell as it was.", "The energies of the metals with a U, and of O₂, F₂ and Cl₂, each have a shift that is fitted to measured formation enthalpies.", "The states at the Fermi level are averaged over about 0.1 eV.", "A label such as O1 counts that element's sites, in the structure's order.", "The formation energy is relative to fcc Ca, Co's fitted energy and O₂'s fitted energy.", "r²SCAN+U can choose the wrong magnetic order, or give one to a crystal that really has none."], "caution": "Some of these results are doubtful; see the notes after them.", "structure": {"cell": {"a": 9.147, "b": 5.426, "c": 5.166, "beta": 123.7}, "sites": [["Ca", "4e", 0, 0.2399, 0.25], ["Co", "4c", 0.25, 0.25, 0], ["O", "4e", 0, 0.8136, 0.25], ["O", "8f", 0.225, 0.4395, 0.6958]], "relaxed_in": "r²SCAN+U (U = 2.3 eV on Co)", "before_relaxation": {"source": "a calculated one from the Alexandria database", "space_group": "C2/c", "cell": {"a": 9.226, "b": 5.466, "c": 5.25, "beta": 124.21}, "sites": [["Ca", "4e", 0, 0.2489, 0.25], ["Co", "4c", 0.25, 0.25, 0], ["O", "4e", 0, 0.8278, 0.25], ["O", "8f", 0.2138, 0.4594, 0.7036]]}}, "values": {"formation_energy_eV_per_atom": -1.878, "energy_above_hull_meV_per_atom": 115, "band_gap_eV": 0.0, "states_at_fermi_level_per_eV_per_atom": 0.12, "unenhanced_sommerfeld_coefficient_mJ_per_K2_per_mol_of_atoms": 0.28, "density_g_per_cm3": 4.58, "volume_Å3_per_atom": 10.67, "magnetic_order": "antiferromagnetic", "kind_of_order_is_decided_in_this_method": false, "net_moment_μB_per_formula_unit": 0.0, "dimensions_of_bonding": 3, "is_polar": false, "nearest_neighbours_Å": {"Co–O": 1.78, "Ca–O": 2.31}, "neighbours": {"Ca": "9 O at 2.31 to 2.82 Å [3 more O at 3.03 to 3.11 Å]", "Co": "6 O (2 at 1.78, 2 at 1.93 and 2 at 2.04 Å) [CoO₆ octahedron, uneven bonds, angles 86 to 94°]", "O1": "2 Co at 1.93 Å (159° apart) and 3 Ca (1 at 2.31 and 2 at 2.60 Å)", "O2": "2 Co at 1.78 and 2.04 Å (157° apart) and 3 Ca (1 at 2.34, 1 at 2.56 and 1 at 2.82 Å)"}, "shortest_distances_of_other_pairs_Å": {"Ca–Co": 3.19, "Ca–Ca": 3.67, "Co–Co": 3.75}, "lowest_mixture_of_other_formulas": [{"formula": "CaCo2O4", "space_group": "Pmmn", "share_of_atoms": 0.7, "formation_energy_eV_per_atom": -1.879, "structure_is_from": "the Materials Project"}, {"formula": "CaO2", "space_group": "C2/c", "share_of_atoms": 0.3, "formation_energy_eV_per_atom": -2.259, "structure_is_from": "OQMD"}], "energy_above_that_mixture_meV_per_atom": 115}, "notes_on_the_results": {"notes": ["DFT reaches this structure both by itself and after a learned potential has taken the relaxation's first steps. No distortion of lower symmetry was looked for, except any that an order of spins or orbitals brings, so the crystal may be unstable against one.", "Through its 9 O, Ca shares faces with 2 Co, edges with 6 Ca and 6 Co, and corners with 6 Ca. Through its 6 O, Co shares faces with 2 Ca, edges with 6 Ca, and corners with 6 Co (Co–O–Co 157 to 159°).", "Another structure of this formula, one from Alexandria in space group P-1, lies 14 meV per atom below the crystal. That structure has a formation energy of −1.893 eV per atom and 11.3 Å³ per atom, and is listed with 10 atoms in its primitive cell. On its own mesh of k-points, that structure's gap is 1.7 eV in r²SCAN+U (a full calculation may find another magnetic order, and a gap that differs by about 1 eV).", "The magnetic order is undecided, since the lowest states are too close to rank with confidence.", "In its magnetic order, a distortion shifts atoms by up to 0.06 Å, which is averaged out in the structure that is given. Before that averaging, Co has 6 O at 1.76 to 2.08 Å.", "Occupations of the d shells' natural orbitals, out of 1 for each spin, with U = 2.3 eV on Co: Co, majority 1.00 × 3, 0.93, 0.77 and minority 0.99, 0.46, 0.31, 0.27, 0.24.", "The electrons with a U may settle in several states, and this is the lowest that a search found in this cell.", "It has no gap, as the valence and conduction bands overlap, by at least 0.30 eV.", "The crystal comes out as a metal with its U, which suits insulators: a U favours moments, and an order of charges or orbitals that would open a gap can be missed."]}, "run_times": {"relaxation_and_ground_state": ["The learned potential PET-OMat, first guess at the structure, which DFT may not use (10 atoms): 12 s on 4 vCPUs (AMD EPYC).", "r²SCAN+U single point, 21 runs: from 10 s (10 atoms, 192 k-points, light settings) to 30 s (40 atoms, 12 k-points, spin-polarised, light settings) on 4 vCPUs (Intel Xeon), summing to 8.0 min.", "r²SCAN+U single point, 33 runs (spin-polarised): from 9 s (10 atoms, 180 k-points, light settings) to 3.1 min (20 atoms, 480 k-points) on 16 vCPUs (Intel Xeon), summing to 22 min.", "r²SCAN+U search for the lowest filling of the orbitals, 4 runs (spin-polarised, light settings): from 41 s (40 atoms, 8 k-points) to 2.1 min (10 atoms, 3×3×3 k-mesh) on 4 vCPUs (Intel Xeon), summing to 5.7 min.", "r²SCAN+U relaxation, 17 runs: from 12 s (10 atoms, 7×7×7 k-mesh, 5 steps) to 5.0 min (40 atoms, 96 k-points, spin-polarised, 13 steps) on 16 vCPUs (Intel Xeon), summing to 19 min.", "r²SCAN+U single point with band energies, 3 runs (40 atoms, 240 k-points, spin-polarised): from 1.7 min (bands at 35 k-points) to 4.4 min (bands at 180 k-points) on 16 vCPUs (Intel Xeon), summing to 7.9 min.", "Together these used 14 vCPU-hours."]}}